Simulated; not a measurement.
{"formula": "PaNbMoO6", "space_group": "P-31c", "property": "altermagnetism and spin splitting", "method": {"name": "r²SCAN+U (U = 2.7 eV on Mo)", "program": "dft", "known_error": "Its classing of a given order agreed with a second analysis for all 137 antiferromagnets in our tests, so it is as sure as the calculated order and structure."}, "notes": ["These values belong to the calculated collinear order, which may well not be the real one, and another order would have others.", "The values leave out spin–orbit coupling.", "The remaining notes are on the crystal's structure and ground state.", "Few compounds of Pa have been made, so a missing competing phase is likelier than usual.", "The gap in r²SCAN+U may be too narrow, but a U on Mo or W can also open a gap in a crystal that is really a metal.", "r²SCAN+U can choose the wrong magnetic order, or give one to a crystal that really has none."], "caution": "The crystal's structure or ground state is in some doubt; see the notes after the results.", "structure": {"cell": {"a": 5.512, "c": 8.844}, "sites": [["Pa", "2c", "1/3", "2/3", 0.25], ["Nb", "2d", "2/3", "1/3", 0.25], ["Mo", "2b", 0, 0, 0], ["O", "12i", 0.0225, 0.3467, 0.6286]], "relaxed_in": "r²SCAN+U (U = 2.7 eV on Mo)", "starting_structure": "a calculated one from the Alexandria database"}, "values": {"is_altermagnet": false, "largest_spin_moment_within_a_sphere_μB": 1.83}, "ground_state": {"method": "r²SCAN+U", "program": "dft", "energy_above_hull_meV_per_atom": 181, "magnetic_order": "antiferromagnetic"}, "notes_on_the_results": {"notes": ["In the calculated order, spins are parallel out to 4.42 Å, and opposed in 2/3 of the Mo–Mo pairs at 5.51 Å and in 2/3 at 7.07 Å. The real crystal's pattern can be another.", "It isn't an altermagnet, since a translation takes one spin's atoms to the other's, which makes the two spins' bands the same at every k-point. None of the orders that were searched is one.", "The remaining notes are on the crystal's structure and ground state.", "The lowest calculated mixture of competing phases rests on the fitted energy of Mo, with which that metal's compounds are usually off by 0.1 eV for each of its atoms, and seldom by over 0.3. Alloys and other metal-rich compounds of Mo are left out in r²SCAN+U, and one of them might lower the mixture.", "In its magnetic order, a distortion strains the crystal by up to 1.0% and shifts atoms by up to 0.06 Å, which is averaged out in the structure that is given.", "The ground state's band edges weren't searched for again with spin–orbit coupling, so its gap with that may be too wide."]}}